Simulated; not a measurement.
{"step": "CH3CH2OH* + F* → CH3CH2O* + HF*", "covered_by": "F*, 12 in the cell, or 11.8 a nm²", "face": "Ru(0001)", "about": "Part of a network of reactions for the thermal atomic layer deposition of Ru on itself. The slab was cut from the crystal at rev-vdW-DF2's lattice (a = 2.711, c = 4.276 Å), and is 6.4 Å thick, with its lowest 50% of atoms held. In rev-vdW-DF2's tests of this slab with Cl, CO and an adatom, a finer k-mesh than the energies' moved an energy of adsorption by up to 0.01 eV (0.5%), a wider cell (where the site was the same) by 0.01 eV (0.6%), and more held layers by 0.07 eV (3.3%), where the percentages are of those energies' mean size.", "method": "Plane-wave PAW DFT in our DFT code. rev-vdW-DF2 made the structures and vibrations, from starts that learned potentials proposed, and r²SCAN+rVV10, optB88-vdW and RPBE are single points on those structures. optB88-vdW is close kin to rev-vdW-DF2, so their agreement shows little. RPBE has no dispersion, so it binds large fragments too weakly, to the slab and to each other. A star marks what is adsorbed. Energies are electronic, with no zero-point energy unless they say so. PET-MAD ran with D3 dispersion. The slab is Ru64, with its lowest 32 atoms held, in a cell of 1.02 nm² by 25 Å, with a dipole correction. Its k-mesh is 2×2 shifted for structures and 3×3 shifted for energies, which are extrapolated from a Gaussian smearing of 0.2 eV. Each energy had a search for lower electronic states. rev-vdW-DF2's also tested for a magnet, and the other methods have spin only where it found one. In a bond or a structure the slab's atoms are marked (s) and the layer's (l), and z is from the slab's highest atom under the layer alone. Atoms count as bonded within 1.22 times the sum of their covalent radii plus 0.1 Å, and hollows of different stacking aren't told apart. Wavenumbers are with the slab held still, so by the reduced mass the stretch of a bond to one of its atoms is too low, by up to about half where that atom is much the lighter. The layer is held still too, so the stretch of a heavy atom's bond to one of its light atoms can be several times too low. The layer's copies are spectators, and whatever the equation names is added to them. Every structure has that same count, which stay whole on the slab but are arranged anew, and its energy is taken against the layer alone, as its own search arranged it, which needn't be the lowest way. What is added can squeeze the spectators into the rest of a small cell, which can cost more than on a wide face at this coverage. Only a metal atom that is added, bare or in a complex, may bond to spectators, and not if one of its ligands is their like. Any other bond to one counts as another species, and so as another step. Whether such a layer would form, or last at a process's temperature, isn't tested here. Each reactant and product is at its lowest found, in a cell of its own with the whole layer.", "the_layer_alone_in_rev-vdW-DF2": {"copies_by_their_bonds": {"F to 3 Ru": 8, "F to 1 Ru": 4}}, "search": "The learned potential PET-MAD began 18 scans and 40 guesses with the bonds half made, tried tops in 64 further arrangements of the spectators, and refined the lowest. DFT tried 3 of its lowest paths, and a lower one may exist. Moves between sites, of the spectators too, are taken to be faster than the step.", "known_errors": ["Against 15 barriers of small molecules on Ru, Rh, Ir and NiAl, derived from measurements (three are those of functionals that match molecular beams, one of them RPBE), the mean absolute error was 0.41 eV (46% of the mean size) in rev-vdW-DF2, 0.50 (55%) in r²SCAN+rVV10, 0.35 (39%) in optB88-vdW and 0.16 (18%) in RPBE. On average rev-vdW-DF2 put the 7 from the gas 0.56 eV (77%) too low, the 5 splittings on the surface 0.29 eV (31%) too low and the 3 recombinations 0.28 eV (22%) too high. In rev-vdW-DF2, 29 differences between them of over 0.2 eV (0.87 on average) were 58% off, and 86% had the right sign. So rev-vdW-DF2 missed our pass mark (0.2 eV and 25%, with differences under 50% off and 85% right in sign). RPBE met it. Trends between faces are barely tested. No measured case had a halogen, a precursor or a large ligand, or was on Mo or a silicide.", "That check is of clean faces. Among spectators only two values were checked, water's binding among O on Ru and CO's barrier to burning among O on Rh (with 0.44 of a layer, against the measured 0.5), and the mean absolute error was 0.18 eV (20% of the mean size) in rev-vdW-DF2, 0.33 (37%) in r²SCAN+rVV10, 0.18 (21%) in optB88-vdW and 0.27 (30%) in RPBE. These are too few for a pass.", "A lower arrangement may exist. A fragment that is no step's reactant has seldom had such a start.", "Of 161 random states and tops on covered faces, a search twice as long from another seed found one lower by over 0.1 eV for 29 (18%), by 1.12 eV at most, and only a higher one for 25. It found one for 1 of the 2 that had none.", "In 14 random cases with no spin in the narrower cells, VASP's r²SCAN+rVV10 gave the saddles' heights over their two ends within 0.008 eV of this program's on average (1.0% of their mean size), and 0.04 eV at worst."], "outcome": "The top is a saddle that was converged on DFT's forces, with a negative curvature along its mode. DFT relaxations from its two sides gave the structures before and after it. Those could stop at 0.05 eV/Å, so either may be a shelf and no true minimum.", "top_above_the_reactants_eV": {"covered": {"rev-vdW-DF2": 1.25, "r²SCAN+rVV10": 1.11, "optB88-vdW": 1.23, "RPBE": 1.31, "range": "0.20 eV, 16% of their mean size (0.14 eV without RPBE)"}, "clean": {"rev-vdW-DF2": 0.14, "r²SCAN+rVV10": 0.19, "optB88-vdW": 0.16, "RPBE": 0.15}}, "top_above_the_products_eV": {"covered": {"rev-vdW-DF2": 1.39, "r²SCAN+rVV10": 1.55, "optB88-vdW": 1.32, "RPBE": 1.04, "range": "0.51 eV, 38% of their mean size (0.23 eV without RPBE)"}, "clean": {"rev-vdW-DF2": 0.1, "r²SCAN+rVV10": 0.07, "optB88-vdW": 0.08, "RPBE": 0.12}}, "reaction_energy_eV": {"covered": {"rev-vdW-DF2": -0.14, "r²SCAN+rVV10": -0.44, "optB88-vdW": -0.09, "RPBE": 0.28, "range": "0.72 eV, 303% of their mean size (0.35 eV without RPBE)", "signs": "differ, but only by RPBE's"}, "clean": {"rev-vdW-DF2": 0.04, "r²SCAN+rVV10": 0.11, "optB88-vdW": 0.08, "RPBE": 0.03}}, "rise_of_the_top_from_the_clean_face_eV": {"rev-vdW-DF2": 1.31, "r²SCAN+rVV10": 1.45, "optB88-vdW": 1.25, "RPBE": 1.57, "range": "0.32 eV, 23% of their mean size (0.20 eV without RPBE)", "signs": "agree"}, "rates": {"about": "By transition-state theory, at kT/h over the highest in free energy of the top and the two sides, with no tunnelling, diffusion or count of equivalent paths. Where two fragments meet, a constant is per site, and is to be multiplied by both coverages. The adsorbate's atoms vibrate harmonically on a rigid slab, with imaginary modes and those under 50 cm⁻¹ raised to that, which understates the entropy of what is loosely bound. They leave out the layer's own vibrations and the entropy of its arrangements.", "°C": [200, 300, 400], "forward": {"rev-vdW-DF2_zero_point_change_to_the_top_eV": -0.06, "rev-vdW-DF2_prefactor_over_the_top_at_300_°C_per_s": "8.0e+12", "log10_rate_constant_per_s": {"rev-vdW-DF2": [0.1, 2.4, 4.0], "r²SCAN+rVV10": [1.6, 3.7, 5.1], "optB88-vdW": [0.4, 2.6, 4.2], "RPBE": [-0.5, 1.8, 3.5], "range": [2.1, 1.9, 1.6], "range_without_RPBE": [1.5, 1.3, 1.1]}}, "backward": {"rev-vdW-DF2_zero_point_change_to_the_top_eV": -0.01, "rev-vdW-DF2_prefactor_over_the_top_at_300_°C_per_s": "8.9e+13", "log10_rate_constant_per_s": {"rev-vdW-DF2": [-0.9, 1.8, 3.7], "r²SCAN+rVV10": [-2.6, 0.4, 2.5], "optB88-vdW": [-0.2, 2.4, 4.2], "RPBE": [2.8, 4.9, 6.3], "range": [5.4, 4.5, 3.8], "range_without_RPBE": [2.4, 2.0, 1.7]}}}, "in_rev-vdW-DF2": {"apart": {"CH3CH2OH*": "O to 1 Ru", "F*": "F to 3 Ru", "CH3CH2O*": "O to 3 Ru", "HF*": "F to 1 Ru"}, "along_the_path": {"before": {"eV_against_the_top_on_the_structures_mesh": -0.86, "parting_O8–H9_Å": 1.01, "forming_H9–F10_Å": 2.94, "bonded": "O to 1 Ru; F to 2 Ru"}, "top": {"eV_against_the_top_on_the_structures_mesh": 0.0, "parting_O8–H9_Å": 1.71, "forming_H9–F10_Å": 0.96, "bonded": "O to 1 Ru"}, "after": {"eV_against_the_top_on_the_structures_mesh": -0.62, "parting_O8–H9_Å": 3.35, "forming_H9–F10_Å": 0.95, "bonded": "O to 1 Ru"}}, "at_the_top": {"bonds_to_the_slab_Å": {"O8–Ru(s)": [1.92]}, "own_bonds_Å": {"C1–C5": 1.52, "C5–O8": 1.45}, "bader_charge_e": -0.24, "bader_charges_e": {"C1": 0.03, "C5": 0.41, "O8": -0.91, "F10": -0.71}, "work_function_eV": {"the_layer_alone": 7.5, "with_it": 7.0}, "wavenumbers_cm-1": "44i 32 91 113 152 158 199 220 270 305 474 527 784 815 840 943 1049 1097 1243 1313 1349 1416 1418 1446 2932 2956 3020 3043 3065 3379", "to_the_nearest_spectators_Å": ["H6–F(l) 2.01", "H2–F(l) 2.31", "F10–F(l) 2.55"], "structure_Å": "C1 0.00 0.00 4.17; H2 -1.02 0.20 3.82; H3 0.19 0.56 5.10; H4 0.10 -1.07 4.39; C5 1.02 0.45 3.15; H6 0.89 1.51 2.88; H7 2.05 0.30 3.51; O8 0.90 -0.38 1.96; H9 1.97 -1.56 2.58; F10 2.85 -1.91 2.76; Ru(s) 0.66 -0.23 0.06; F(l) -0.64 2.29 1.83; F(l) -2.21 -0.14 1.87; F(l) 1.44 -3.71 1.62"}}, "notes": ["HF* is bound differently on the clean face (no bond to the slab), so the two faces' values are of unlike states."], "notes_on_the_results": {"doubts": ["In rev-vdW-DF2 1 of 6 starts of HF* didn't stay as they were. The lowest of those bonded to a spectator, or changed or pushed off one, 0.31 eV above the given state."]}, "run_times": ["a search for a fragment's layers with the learned potential PET-MAD (88 atoms): 1,569 s on 16 vCPUs (AMD EPYC).", "anneals by molecular dynamics, and relaxations with a learned potential, and not DFT (76 atoms): 120 s on one shared H100.", "relaxations with a learned potential, and not DFT (76 atoms): 2 s on one shared H100.", "rev-vdW-DF2 relaxation of a slab in our DFT code, 4 runs (76 atoms): 44 to 110 s each on 16 vCPUs (AMD EPYC).", "rev-vdW-DF2 single point on a slab in our DFT code, with a search for lower electronic states, 4 runs (76 to 86 atoms): 115 to 670 s each on 16 vCPUs (AMD EPYC, Intel Xeon).", "a search for a fragment's poses with the learned potential PET-MAD (73 atoms): 153 s on 16 vCPUs (AMD EPYC).", "a search for a step's saddles with the learned potential PET-MAD, 2 runs (74 to 86 atoms): 1,130 to 2,367 s each on 16 vCPUs (AMD EPYC).", "a search for a fragment's poses among spectators with the learned potential PET-MAD (85 atoms): 318 s on 16 vCPUs (AMD EPYC).", "rev-vdW-DF2 search for a saddle and its ends in our DFT code, with the learned potential PET-MAD choosing the steps (86 atoms): 1,427 s on 16 vCPUs (AMD EPYC).", "r²SCAN+rVV10 single point on a slab in our DFT code, with a search for lower electronic states, 2 runs (76 to 86 atoms): 130 to 238 s each on 16 vCPUs (AMD EPYC).", "optB88-vdW single point on a slab in our DFT code, with a search for lower electronic states, 2 runs (76 to 86 atoms): 90 to 162 s each on 16 vCPUs (Intel Xeon).", "RPBE single point on a slab in our DFT code, with a search for lower electronic states, 2 runs (76 to 86 atoms): 51 to 82 s each on 16 vCPUs (AMD EPYC, Intel Xeon).", "rev-vdW-DF2 force constants of an adsorbate by finite differences in our DFT code, 2 runs (86 atoms): 639 to 842 s each on 16 vCPUs (AMD EPYC, Intel Xeon)."]}